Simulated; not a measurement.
{"formula": "MgTi2O5", "space_group": "Cmcm", "property": "effective masses", "method": {"name": "r²SCAN without spin–orbit coupling or phonons, as the bare bands' conductivity masses, averaged over each edge's carriers at 300 K", "program": "The DFT code and BoltzTraP2 26.3.1", "known_error": "In our tests against HSE06 with spin–orbit coupling, r²SCAN's mean masses were 8% off for the electrons of 12 semiconductors and 13% off for the holes of nine, which were mostly too light."}, "notes": ["A carrier's mass is the harmonic mean over directions.", "The distance to the next band is the least at one k-point, among the states within 0.1 eV of the edge.", "Values are capped at 50 mₑ. A heavier mass is only rough, and the interpolation's noise can make it far too light.", "Coordinates of k are in the reciprocal axes of the conventional cell.", "The remaining notes are on the crystal's structure and ground state.", "In a wide-gap oxide of Ti, V, Nb, Ta, Mo or W, the gap in r²SCAN is typically 0 to 15% below the measured edge of absorption, by our tests."], "values": {"electron_mass_mₑ": 2.2, "electron_masses_by_direction_mₑ": {"along a": 0.98, "along c": 2.8, "along b": "over 50"}, "electron_density_of_states_mass_mₑ": 3.9, "effective_density_of_conduction_states_at_300_K_per_cm3": 2e+20, "conduction_bottom_at": "zone-boundary point k = (0, 1, 0)", "distance_to_the_next_conduction_band_eV": 0.11, "hole_mass_mₑ": 2.1, "hole_masses_by_direction_mₑ": {"along c": 1.0, "along a": 3.8, "along b": 5.9}, "hole_density_of_states_mass_mₑ": 3.8, "effective_density_of_valence_states_at_300_K_per_cm3": 1.9e+20, "valence_top_at": "Γ", "distance_to_the_next_valence_band_eV": 0.0}, "structure": {"cell": {"a": 3.728, "b": 9.724, "c": 10.015}, "sites": [["Mg", "4c", 0, 0.196, 0.25], ["Ti", "8f", 0, 0.1328, 0.5672], ["O", "4c", 0, 0.7833, 0.25], ["O", "8f", 0, 0.0465, 0.113], ["O", "8f", 0, 0.3137, 0.0623]], "relaxed_in": "r²SCAN", "starting_structure": "a calculated one from the Materials Project"}, "ground_state": {"method": "r²SCAN", "program": "dft", "energy_above_hull_meV_per_atom": 0, "magnetic_order": "none"}, "notes_on_the_results": {"notes": ["Electrons, whose edge lies at the zone-boundary point k = (0, 1, 0): 0.98 mₑ along a, 2.80 along c and 56 along b, with a harmonic mean of 2.16. Their density-of-states mass, with all bands and valleys, is 3.95 mₑ. At the edge's own wavevector, the next band lies 0.51 eV higher. Among the states within 0.1 eV of the edge, that vertical distance falls to about 0.11 eV."]}, "run_times": {"this_property": ["r²SCAN single point with band energies, 3 runs (16 atoms, 48 k-points): from 8 s (bands at 1 k-point) to 25 s (bands at 68 k-points) on 4 vCPUs (Intel Xeon), summing to 50 s.", "r²SCAN single point with band energies, 4 runs (16 atoms, 48 k-points): from 18 s (bands at 251 k-points) to 23 s (bands at 320 k-points) on 16 vCPUs (Intel Xeon), summing to 78 s.", "BoltzTraP2, band interpolation and Boltzmann transport (16 atoms, 8 bands, 614 irreducible k-points): 37 s on 4 vCPUs (AMD EPYC).", "Together these used 27 vCPU-minutes."]}}